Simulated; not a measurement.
{"formula": "FrRb2Ga9", "space_group": "I-4m2", "property": "electric field gradients and quadrupole couplings", "method": {"name": "r²SCAN", "program": "dft", "known_error": "In our tests on 74 crystals, 83 quadrupole couplings of various elements lay typically 10% from the measured ones, and within 25% four times in five, though small ones can be far off."}, "notes": ["The gradients are for atoms at rest. Vzz is the tensor's principal value of largest size. A coupling is the size of eQVzz/h, for the isotope's tabulated quadrupole moment Q (Stone, IAEA, INDC(NDS)-0833, 2021). A site's number counts its element's sites in the structure's order.", "We haven't compared a gradient at Fr with measurement, so the known error doesn't cover it.", "The values leave out spin–orbit coupling.", "The remaining notes are on the crystal's structure and ground state.", "Nearly all the compounds of Fr from which the hull is built are copies of like elements' compounds, so a missing competing phase is likelier than usual."], "caution": "Some of these results are doubtful; see the notes after them.", "values": {"sites": {"Fr": {"Vzz_1e21_V_per_m2": -15.3, "asymmetry": 0.0}, "Rb": {"Vzz_1e21_V_per_m2": -4.15, "asymmetry": 0.47, "isotope": "87Rb", "quadrupole_coupling_size_MHz": 13.4, "highest_NQR_line_MHz": 6.95}, "Ga1": {"Vzz_1e21_V_per_m2": -1.17, "asymmetry": 0.0, "Vzz_axis": "along c", "isotope": "69Ga", "quadrupole_coupling_size_MHz": 4.83, "highest_NQR_line_MHz": 2.41}, "Ga2": {"Vzz_1e21_V_per_m2": -4.45, "asymmetry": 0.93, "Vzz_axis": "at 25° to its shortest bond (to Ga)", "isotope": "69Ga", "quadrupole_coupling_size_MHz": 18.4, "highest_NQR_line_MHz": 10.4}, "Ga3": {"Vzz_1e21_V_per_m2": 9.94, "asymmetry": 0.45, "Vzz_axis": "at right angles to c", "isotope": "69Ga", "quadrupole_coupling_size_MHz": 41.1, "highest_NQR_line_MHz": 21.2}}}, "structure": {"cell": {"a": 6.322, "c": 15.276}, "sites": [["Fr", "2a", 0, 0, 0], ["Rb", "4f", 0, 0.5, 0.1293], ["Ga", "2b", 0, 0, 0.5], ["Ga", "8i", 0.2076, 0, 0.2255], ["Ga", "8i", 0.3062, 0, 0.3896]], "relaxed_in": "r²SCAN", "starting_structure": "a guess, made by putting other elements into another crystal's structure, with its cell estimated from like compounds, by learned potentials and a fit to DFT's volumes"}, "ground_state": {"method": "r²SCAN", "program": "dft", "energy_above_hull_meV_per_atom": 6, "magnetic_order": "none"}, "notes_on_the_results": {"notes": ["By Löwdin's projections, Ga1's p orbital along the axis of Vzz holds 0.78 electrons, and the two across it 0.81 each on average; Ga2's p orbital along the axis of Vzz holds 0.78 electrons, and the two across it 0.67 each on average; Ga3's p orbital along the axis of Vzz holds 0.62 electrons, and the two across it 0.78 each on average. These counts move charge from anions to cations, so they compare only between sites with like neighbours, and to about 0.03 electron. In our tests an imbalance of under 0.2 electron followed the gradient poorly.", "Where the asymmetry is near 1, Vzz's sign and axis say little.", "The remaining notes are on the crystal's structure and ground state.", "In r²SCAN, a gap as narrow as this crystal's is often half the real one, or less."]}, "run_times": {"this_property": ["r²SCAN single point with electric field gradients (12 atoms, 147 k-points): 45 s on 4 vCPUs (Intel Xeon).", "r²SCAN single point (12 atoms, 147 k-points): 65 s on 4 vCPUs (Intel Xeon).", "Together these used 7.3 vCPU-minutes."]}}